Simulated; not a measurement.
{"formula": "Ba6Ag2As", "space_group": "P2_1/c", "property": "electric field gradients and quadrupole couplings", "method": {"name": "r²SCAN", "program": "dft", "known_error": "In our tests on 74 crystals, 83 quadrupole couplings of various elements lay typically 10% from the measured ones, and within 25% four times in five, though small ones can be far off."}, "notes": ["The gradients are for atoms at rest. Vzz is the tensor's principal value of largest size. A coupling is the size of eQVzz/h, for the isotope's tabulated quadrupole moment Q (Stone, IAEA, INDC(NDS)-0833, 2021). A site's number counts its element's sites in the structure's order."], "caution": "Some of these results are doubtful; see the notes after them.", "structure": {"cell": {"a": 8.113, "b": 8.785, "c": 14.355, "beta": 120.85}, "sites": [["Ba", "4e", 0.0798, 0.0622, 0.2382], ["Ba", "4e", 0.2506, 0.6915, 0.078], ["Ba", "4e", 0.3872, 0.1824, 0.0697], ["Ag", "4e", 0.318, 0.1033, 0.7665], ["As", "2a", 0, 0, 0]], "relaxed_in": "r²SCAN", "starting_structure": "a calculated one from the Alexandria database"}, "values": {"sites": {"Ba1": {"Vzz_1e21_V_per_m2": -9.75, "asymmetry": 0.72, "isotope": "137Ba", "quadrupole_coupling_size_MHz": 55.6, "highest_NQR_line_MHz": 30.1}, "Ba2": {"Vzz_1e21_V_per_m2": -11.6, "asymmetry": 0.6, "isotope": "137Ba", "quadrupole_coupling_size_MHz": 66.0, "highest_NQR_line_MHz": 35.0}, "Ba3": {"Vzz_1e21_V_per_m2": -11.4, "asymmetry": 0.39, "isotope": "137Ba", "quadrupole_coupling_size_MHz": 64.8, "highest_NQR_line_MHz": 33.2}, "Ag": {"Vzz_1e21_V_per_m2": 4.57, "asymmetry": 0.87}, "As": {"Vzz_1e21_V_per_m2": -2.0, "asymmetry": 0.5, "Vzz_axis": "at 47° to its shortest bond (to Ba)", "isotope": "75As", "quadrupole_coupling_size_MHz": 15.1, "highest_NQR_line_MHz": 7.85}}}, "ground_state": {"method": "r²SCAN", "program": "dft", "energy_above_hull_meV_per_atom": 71, "magnetic_order": "none", "kind_of_order_is_decided_in_this_method": false}, "notes_on_the_results": {"notes": ["By Löwdin's projections, As's p orbital along the axis of Vzz holds 1.37 electrons, and the two across it 1.36 each on average. These counts move charge from anions to cations, so they compare only between sites with like neighbours, and to about 0.03 electron. In our tests an imbalance of under 0.2 electron followed the gradient poorly.", "At Ba1, Ba2, Ba3 and Ag, a coarser mesh of k-points may change the gradient by up to a quarter, or by 0.04 × 10²¹ V/m² where it is small.", "Where the asymmetry is near 1, Vzz's sign and axis say little.", "The remaining notes are on the crystal's structure and ground state.", "A rougher run with a net moment of 2 μB held in the primitive cell lay 9.5 meV per atom lower, so a state with moments probably lies lower."]}, "run_times": {"this_property": ["r²SCAN single point with electric field gradients, 2 runs (18 atoms): 33 s (96 k-points) and 1.7 min (252 k-points) on 16 vCPUs (Intel Xeon).", "r²SCAN single point (18 atoms, 96 k-points): 37 s on 16 vCPUs (Intel Xeon).", "Together these used 46 vCPU-minutes."]}}